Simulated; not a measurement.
{"formula": "InGaF4", "space_group": "C2/c", "property": "large polarons", "method": {"name": "r²SCAN, by Fröhlich's model and Feynman's solution of it, from the band masses, the Born charges and the vibrations at Γ", "program": "dft", "known_error": "In our tests on six simple semiconductors and halides, the electrons' coupling lay within 20% of the value that follows from measurements in five (listed by Devreese, arXiv:cond-mat/0004497) and was half of it in CuCl (whose measured phonon we took from memory), and holes, edges of d or f bands and compounds of Pb, Bi or Po weren't tested."}, "notes": ["Spin–orbit coupling is left out. Where an edge is made of the levels of In, other than s levels, it can change that carrier's mass severalfold, and the other values change with the mass.", "Masses are in electron masses, at the polar phonons' energy from each band edge, and α is the Fröhlich coupling. The model leaves out short-range forces, which can trap a carrier whatever its α.", "Here k is in the reciprocal vectors of the cell that is given.", "The remaining notes are on the crystal's structure and ground state.", "The gap of a halide in r²SCAN is typically 25 to 35% too narrow, by our tests."], "caution": "Some of these results are doubtful; see the notes after them.", "structure": {"cell": {"a": 13.333, "b": 5.036, "c": 5.349, "beta": 108.03}, "sites": [["In", "4e", 0, 0.2327, 0.25], ["Ga", "4c", 0.25, 0.25, 0], ["F", "8f", 0.1131, 0.3744, 0.9171], ["F", "8f", 0.2107, 0.0458, 0.6795]], "relaxed_in": "r²SCAN", "starting_structure": "a calculated one from the Open Quantum Materials Database"}, "values": {"electron_frohlich_coupling": null, "electron_polaron_binding_meV": null, "electron_polaron_mass_m_e": null, "hole_frohlich_coupling": null, "hole_polaron_binding_meV": null, "hole_polaron_mass_m_e": null, "mean_longitudinal_polar_phonon_meV": null}, "ground_state": {"method": "r²SCAN", "program": "dft", "energy_above_hull_meV_per_atom": 0, "magnetic_order": "none"}, "notes_on_the_results": {"notes": ["A polar vibration is so soft that the coupling depends on small errors in the forces. The lowest polar one lies at 14 cm⁻¹, and its kinetic energy is 56% In, 26% F and 19% Ga. Adding (2.5 meV)² to the square of each vibration's energy changes the coupling by more than our limit of 8%.", "ε∞ is 3.43 and ε₀ is too large to be sure of, and 1/ε∞ − 1/ε₀, as a mean over directions, is 0.268. The longitudinal polar modes that screen most lie between 5 and 71 meV. One mean stands for them only roughly. Of all this, only ε∞ counts as a value.", "Electrons, at the zone-boundary point k = (1, 0, 0): the conductivity mass is 0.53, and α uses ⟨√m⟩² = 0.53. Summed over the polar modes, α is 5.19, and with a mean phonon of 24 meV the length √(ħ/2mω) is 17.2 Å. The polaron is bound by 136 meV, and its mass is 2.3. None of these numbers for the electrons counts as a value, since they rest on that soft vibration.", "Holes, at the zone-boundary point k = (1, 0, 0): the conductivity mass is 0.98, and α uses ⟨√m⟩² = 1.2. Summed over the polar modes, α is 7.80, and with a mean phonon of 25 meV the length √(ħ/2mω) is 11.3 Å. The polaron is bound by 231 meV, and its mass is 120. With the band's anisotropy, the coupling is taken to add to the polaron's mass as α = 10.20 would in a round band. By direction and band, the masses run from about 0.48 to 5.3 or more, so one mass stands for them only roughly. The polaron's binding and mass are unsure, since so strongly coupled a carrier may well trap itself and hop, which a large polaron's model doesn't describe. None of these numbers for the holes counts as a value, since they rest on that soft vibration.", "The lowest vibration at Γ, at 14 cm⁻¹, is too near zero to tell whether the crystal would distort."]}, "run_times": {"this_property": ["r²SCAN DFPT Γ-point phonons, permittivity and Born charges with their ground state (12 atoms, 100 k-points, further k-points of its own for the field's response): 59 s on 16 vCPUs (Intel Xeon).", "r²SCAN single point with band energies (12 atoms, 60 k-points, bands at 105 k-points): 10 s on 16 vCPUs (Intel Xeon).", "Together these used 18 vCPU-minutes."]}}